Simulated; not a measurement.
{"formula": "Li3SbS4", "space_group": "Pmn2_1", "property": "spin–orbit splittings at the band edges", "method": {"name": "r²SCAN with spin–orbit coupling", "program": "dft", "known_error": "In our tests on 11 semiconductors with no atom heavier than tellurium, r²SCAN's split-off energies were typically 5% under the measured ones (in Carrier and Wei, arXiv:cond-mat/0403409), while its gaps are usually too narrow, and its spin splittings have had only one test against measurement (Sakano et al., arXiv:1205.3005)."}, "notes": ["The bands, and so the gap, were made self-consistent with spin–orbit coupling, with no atom moved.", "Coordinates of k are in the reciprocal axes of the conventional cell.", "The remaining notes are on the crystal's structure and ground state.", "The gap in r²SCAN is typically 20 to 30% too narrow, by our tests."], "values": {"r²SCAN_gap_without_the_coupling_eV": 2.64, "r²SCAN_gap_with_the_coupling_eV": 2.64, "valence_top_at": "zone-boundary point k = (0, 0.5, 0)", "conduction_bottom_at": "near k = (0, 0.01, 0.36)", "valence_spin_splitting_meV": 0, "valence_spin_splitting_coefficient_α_eV_Å": "under 0.05", "conduction_spin_splitting_meV": 0}, "structure": {"cell": {"a": 7.972, "b": 6.857, "c": 6.423}, "sites": [["Li", "2a", 0, 0.155, 0], ["Li", "4b", 0.2463, 0.3265, 0.4953], ["Sb", "2a", 0, 0.828, 0.4925], ["S", "2a", 0, 0.1496, 0.6155], ["S", "2a", 0, 0.8199, 0.1269], ["S", "4b", 0.2407, 0.6669, 0.6135]], "relaxed_in": "r²SCAN", "starting_structure": "a calculated one from the Materials Project"}, "ground_state": {"method": "r²SCAN", "program": "dft", "energy_above_hull_meV_per_atom": 0, "magnetic_order": "none"}, "notes_on_the_results": {"notes": ["Without the coupling, neither edge is a threefold level that lies clear of the other bands, so no split-off energy is given.", "Spins at the valence edge: the band's two branches lie within 1 meV of each other. Near the zone-boundary point k = (0, 0.5, 0) they have no splitting that is linear in k, or one with a coefficient under 0.05 eV Å. The fit gives about 0.044, which is too small to be resolved here.", "Spins at the conduction edge: the band's two branches lie within 1 meV of each other. The edge lies 0.133 Å⁻¹ from the zone-boundary point k = (0, 0, 0.5), where time reversal makes them meet, and 94 meV lower than the band there. That is more than the splitting, so the edge has been moved by something else, and no linear coefficient describes it."]}, "run_times": {"this_property": ["r²SCAN+SOC single point with band energies (16 atoms, 36 k-points, with a search for the band edges over many further k-points): 25 s on 16 vCPUs (AMD EPYC)."]}}